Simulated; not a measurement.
{"formula": "PN2H", "space_group": "P2_12_12_1", "property": "effective masses", "method": {"name": "r²SCAN without spin–orbit coupling or phonons, as the bare bands' conductivity masses, averaged over each edge's carriers at 300 K", "program": "The DFT code and BoltzTraP2 26.3.1", "known_error": "In our tests against HSE06 with spin–orbit coupling, r²SCAN's mean masses were 8% off for the electrons of 12 semiconductors and 13% off for the holes of nine, which were mostly too light."}, "notes": ["A carrier's mass is the harmonic mean over directions.", "The distance to the next band is the least at one k-point, among the states within 0.1 eV of the edge.", "The remaining notes are on the crystal's structure and ground state.", "The gap in r²SCAN is typically 20 to 30% too narrow, by our tests."], "values": {"electron_mass_mₑ": 1.0, "electron_masses_by_direction_mₑ": {"along c": 0.73, "along b": 1.3, "along a": 1.3}, "electron_density_of_states_mass_mₑ": 1.1, "effective_density_of_conduction_states_at_300_K_per_cm3": 3e+19, "conduction_bottom_at": "Γ", "distance_to_the_next_conduction_band_eV": 0.02, "hole_mass_mₑ": 1.4, "hole_masses_by_direction_mₑ": {"along c": 0.91, "along a": 2.0, "along b": 2.0}, "hole_density_of_states_mass_mₑ": 1.5, "effective_density_of_valence_states_at_300_K_per_cm3": 4.6e+19, "valence_top_at": "Γ", "distance_to_the_next_valence_band_eV": 0.34}, "structure": {"cell": {"a": 4.682, "b": 4.697, "c": 7.045}, "sites": [["P", "4a", 0.0191, 0.2395, 0.3849], ["N", "4a", 0.1473, 0.4827, 0.2359], ["N", "4a", 0.2134, 0.8986, 0.9894], ["H", "4a", 0.1467, 0.5492, 0.6944]], "relaxed_in": "r²SCAN", "starting_structure": "a calculated one from the Materials Project"}, "ground_state": {"method": "r²SCAN", "program": "dft", "energy_above_hull_meV_per_atom": 0, "magnetic_order": "none"}, "run_times": {"this_property": ["r²SCAN single point with band energies (16 atoms, 72 k-points, bands at 72 k-points): 15 s on 4 vCPUs (AMD EPYC).", "r²SCAN single point with band energies, 4 runs (16 atoms, 72 k-points): from 6 s to 10 s (both of those: bands at 320 k-points) on 16 vCPUs (AMD EPYC), summing to 33 s.", "BoltzTraP2, band interpolation and Boltzmann transport (16 atoms, 4 bands, 430 irreducible k-points): 4 s on 4 vCPUs (Intel Xeon).", "Together these used 10 vCPU-minutes."]}}